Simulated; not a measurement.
{"material": "amorphous SiO₂/largely crystalline HfO₂ with an oxide layer of 75% Tc and 25% Na", "family": "dipole layers between amorphous silica and largely crystalline hafnia", "design": {"dopant": "Na", "codopant": "Tc", "share": 75}, "added_cations_1e14_per_cm2": {"Na": 1.81, "Tc": 5.44}, "method": "Learned potentials made this structure. NEP89 quenched the two films, and PET-MAD relaxed them, and then, with every mass set to 25 u, melted the middle of the stack at 5000 K, held it at 3200 K for 4.5 ps, cooled it to 1400 K in 9 ps and then to 100 K, and relaxed it. r²SCAN at 500 eV (PAW, Γ point, dipole correction) then relaxed it for up to 12 steps, towards 0.12 eV/Å. Atoms tagged 0 stayed where the potentials put them, and those tagged 2 moved as one body. The undoped stacks' and crystalline oxides' values were calculated beforehand in the DFT code, with the same PAW files. A threshold shift is the vacuum step of a blank, which is the same stack with a layer of HfO₂, less this stack's. In trials with Tc alone, no chain of bonds joined the silica to the hafnia in 8 of 11 cells. The shift of such a cell is that of two separate faces with the oxide between them, and not of a bonded gate stack.", "check_against_measurements": "This method missed its check: for six elements, differences between mean shifts were 0.32 V off, where 0.25 was allowed and predicting no change gives 0.44. That supports a large change's direction, and not its size. The other quantities are unchecked. No measured shift was compared for Na. No measured shift was compared for Tc.", "limits": "There is no silicon channel, gate metal or fixed charge, and the layer was put at the interface by hand. The potentials have no explicit long-range electrostatics. PET-MAD's energies favour large dipoles more than r²SCAN's do, so it probably exaggerates differences between layers. The slab's free faces can set its gap. The melt's height is fixed by an assumed volume for each oxide, which the added thickness mostly repeats.", "note": "This is one small glass. Its step scatters from glass to glass by 0.6 to 1.2 V, depending on the layer, so only the mean of many is a prediction. A state's shares are as the DFT code divides it among the atoms, and another division would give other shares.", "zero_of_the_shifts": "The blank only adds HfO₂ to HfO₂, which should shift nothing, yet its vacuum step lies 0.26 ± 0.05 V from that of the stack with no layer, for an unknown cause. So the zero of these shifts is unsure by about that much, and those from the blank were mostly more negative than the measured ones.", "r2SCAN": {"vacuum_step_hafnia_less_silica_eV": -0.984, "slab_gap_eV": 1.446, "highest_filled_state_shares": {"Si": 0.0, "O": 0.95, "Hf": 0.05, "Tc": 0.0, "Na": 0.0}, "lowest_empty_state_shares": {"Si": 0.0, "O": 0.45, "Hf": 0.04, "Tc": 0.51, "Na": 0.0}, "threshold_shift_V": -0.621, "largest_force_left_eV_per_angstrom": 0.864, "dopants": {"Na": {"effective_coordination_number": 3.98, "oxygen_bond_angstrom": 2.34, "share_of_its_oxygens_on_Si": 0.43, "share_of_its_oxygens_on_Hf": 0.0}, "Tc": {"effective_coordination_number": 4.02, "oxygen_bond_angstrom": 1.726, "share_of_its_oxygens_on_Si": 0.0, "share_of_its_oxygens_on_Hf": 0.54}}, "Si_O_Si_bridges": 47, "oxygens_on_one_Si": 2, "O_O_bonds": 0}, "structure_from_the_learned_potentials": {"cell_angstrom": [10.5, 10.5, 32.0], "elements": "Si Si O O Si O O Si O Si Si Si O O O O Si Si O O O O Si O O O O O Si O Si O O O O O Si O Si O Si O O O O O O O O O Si O Si Si Si Si O Si O O O O O Si Si O O O O O O Si O Hf O Hf O O O O O O O O O Hf O Hf Hf O O O O O O Hf Hf O Hf Hf O O O O O O Hf Hf O Hf Hf Hf O O Hf O Hf O O Hf O Hf O O Hf Hf O Hf O O O O O O Hf O O O O Hf O Hf O O O O O O O O Tc Na O O O O O Tc Na O Tc O O Tc O O Tc O O O Tc O O O", "tags": "011000010001101000101101010110100101011010111000000101110001111011010101222121111121211212211212111121122221112122212222222212112221112211221111111111111111111111111111111111", "positions_angstrom": [[4.136, 7.156, 6.629], [7.618, 10.1, 12.673], [7.728, 2.163, 11.032], [8.192, 3.64, 8.947], [0.783, 10.255, 6.281], [3.46, 0.611, 9.313], [5.888, 6.121, 8.848], [4.061, 6.377, 11.895], [10.328, 5.417, 8.226], [1.398, 2.364, 6.774], [1.23, 7.497, 6.2], [6.994, 7.143, 12.822], [9.577, 7.769, 9.577], [1.045, 3.868, 6.35], [2.682, 2.773, 10.441], [9.166, 0.664, 9.146], [3.33, 0.616, 7.706], [4.938, 7.411, 9.244], [5.417, 6.646, 12.827], [4.761, 0.127, 7.166], [6.422, 2.602, 13.254], [7.963, 6.033, 13.553], [5.347, 4.935, 7.825], [3.003, 0.556, 12.041], [4.253, 4.158, 8.735], [7.053, 8.71, 13.393], [7.31, 9.97, 7.382], [1.082, 6.24, 10.308], [9.144, 8.138, 11.104], [4.71, 5.647, 6.51], [8.638, 3.35, 10.451], [0.608, 2.029, 8.155], [0.932, 1.259, 5.645], [1.059, 0.63, 10.373], [3.703, 7.352, 8.188], [4.093, 4.879, 11.31], [5.804, 9.42, 7.45], [5.211, 2.6, 10.803], [8.995, 4.892, 12.946], [8.168, 1.87, 7.0], [10.5, 1.499, 9.543], [9.794, 10.191, 6.877], [8.246, 0.765, 13.633], [6.276, 0.315, 12.004], [2.518, 6.618, 12.474], [0.265, 6.257, 5.757], [1.03, 7.616, 7.829], [5.348, 8.243, 6.382], [2.071, 10.156, 7.299], [5.714, 8.797, 8.954], [7.937, 3.423, 7.374], [10.141, 2.779, 10.464], [8.584, 0.428, 7.624], [2.632, 1.114, 10.635], [4.043, 3.624, 10.283], [0.957, 6.471, 11.931], [6.418, 3.913, 7.197], [10.377, 4.962, 6.663], [2.784, 7.264, 5.772], [4.31, 7.451, 10.713], [10.492, 7.811, 12.005], [8.52, 4.638, 11.403], [8.848, 3.49, 13.78], [0.256, 6.779, 8.994], [6.318, 1.955, 11.76], [8.75, 9.657, 11.572], [2.973, 2.084, 7.076], [7.754, 7.31, 11.375], [0.846, 8.879, 5.43], [0.071, 5.384, 12.799], [8.918, 4.305, 6.419], [7.771, 2.287, 14.167], [3.606, 0.314, 26.506], [10.226, 7.312, 25.043], [6.092, 2.063, 24.743], [3.612, 2.067, 22.449], [6.089, 5.562, 24.75], [1.027, 5.685, 21.433], [9.136, 0.116, 16.687], [7.863, 3.78, 21.398], [9.13, 4.904, 16.977], [2.284, 3.595, 15.511], [0.84, 9.061, 24.75], [4.7, 7.475, 22.906], [0.838, 5.563, 24.756], [8.932, 8.95, 22.443], [3.75, 6.005, 20.858], [2.313, 2.063, 26.135], [3.601, 0.844, 19.302], [8.854, 3.811, 26.511], [8.815, 2.068, 24.547], [1.967, 8.19, 21.683], [9.749, 0.296, 22.818], [3.568, 2.07, 24.551], [4.813, 0.316, 22.967], [10.225, 3.812, 25.04], [5.245, 5.62, 22.267], [4.07, 9.654, 17.773], [1.142, 3.615, 21.071], [6.39, 2.958, 20.04], [6.09, 9.062, 24.747], [9.407, 6.745, 20.644], [8.492, 7.897, 16.135], [3.566, 9.06, 24.554], [3.604, 3.812, 26.509], [8.812, 5.561, 24.554], [2.312, 5.561, 26.139], [8.821, 2.182, 22.309], [7.205, 9.028, 21.643], [3.737, 9.191, 22.383], [2.311, 9.061, 26.138], [6.495, 10.213, 20.261], [8.854, 0.315, 26.501], [8.853, 7.312, 26.513], [7.561, 9.061, 26.135], [9.912, 7.268, 22.977], [10.229, 0.313, 25.034], [6.413, 3.811, 26.56], [3.563, 5.561, 24.553], [7.562, 2.063, 26.131], [3.603, 7.311, 26.508], [4.978, 0.313, 25.036], [6.415, 0.314, 26.561], [1.163, 3.811, 26.567], [8.865, 5.547, 22.257], [7.56, 5.561, 26.138], [4.772, 2.036, 20.77], [7.318, 0.865, 17.314], [1.166, 0.313, 26.561], [1.163, 7.314, 26.57], [6.412, 7.313, 26.563], [2.938, 1.754, 17.591], [9.999, 3.823, 22.808], [10.097, 4.335, 19.5], [4.975, 3.812, 25.035], [8.815, 9.058, 24.552], [4.953, 3.734, 22.914], [3.89, 8.877, 15.069], [0.841, 2.064, 24.747], [4.975, 7.31, 25.037], [2.23, 3.487, 22.621], [0.957, 0.278, 21.05], [7.484, 9.837, 18.649], [7.107, 6.251, 22.363], [7.939, 2.701, 18.479], [6.169, 10.249, 16.012], [4.875, 3.724, 18.568], [3.911, 6.239, 18.141], [4.506, 9.775, 20.502], [2.37, 4.328, 19.45], [2.682, 1.993, 15.838], [0.961, 10.358, 12.901], [2.312, 0.263, 22.493], [1.972, 10.229, 19.506], [10.224, 9.191, 14.445], [10.251, 9.09, 20.884], [5.791, 1.228, 18.704], [0.694, 7.288, 20.752], [4.462, 10.41, 13.424], [1.254, 7.217, 19.206], [3.968, 5.065, 19.318], [7.407, 1.33, 21.069], [2.331, 1.965, 20.565], [9.728, 9.038, 16.074], [7.51, 2.194, 15.736], [10.299, 1.993, 20.93], [4.925, 9.046, 16.407], [4.141, 1.605, 15.054], [0.097, 2.632, 17.384], [1.488, 0.963, 15.199], [9.447, 3.661, 18.045], [0.53, 8.501, 16.994], [5.658, 7.581, 16.733], [5.726, 4.881, 20.373]]}, "structure_after_r2SCAN": {"cell_angstrom": [10.5, 10.5, 32.0], "elements": "Si Si O O Si O O Si O Si Si Si O O O O Si Si O O O O Si O O O O O Si O Si O O O O O Si O Si O Si O O O O O O O O O Si O Si Si Si Si O Si O O O O O Si Si O O O O O O Si O Hf O Hf O O O O O O O O O Hf O Hf Hf O O O O O O Hf Hf O Hf Hf O O O O O O Hf Hf O Hf Hf Hf O O Hf O Hf O O Hf O Hf O O Hf Hf O Hf O O O O O O Hf O O O O Hf O Hf O O O O O O O O Tc Na O O O O O Tc Na O Tc O O Tc O O Tc O O O Tc O O O", "tags": "011000010001101000101101010110100101011010111000000101110001111011010101222121111121211212211212111121122221112122212222222212112221112211221111111111111111111111111111111111", "positions_angstrom": [[4.136, 7.156, 6.629], [7.63, 10.113, 12.639], [7.727, 2.181, 11.03], [8.192, 3.64, 8.947], [0.783, 10.255, 6.281], [3.46, 0.611, 9.313], [5.888, 6.121, 8.848], [4.071, 6.36, 11.89], [10.328, 5.417, 8.226], [1.398, 2.364, 6.774], [1.23, 7.497, 6.2], [7.01, 7.15, 12.791], [9.584, 7.772, 9.567], [1.045, 3.868, 6.35], [2.676, 2.777, 10.439], [9.166, 0.664, 9.146], [3.33, 0.616, 7.706], [4.938, 7.411, 9.244], [5.436, 6.648, 12.8], [4.761, 0.127, 7.166], [6.41, 2.621, 13.218], [7.991, 6.058, 13.525], [5.347, 4.935, 7.825], [3.011, 0.557, 12.028], [4.253, 4.158, 8.735], [7.066, 8.719, 13.355], [7.31, 9.97, 7.382], [1.097, 6.248, 10.299], [9.15, 8.138, 11.091], [4.71, 5.647, 6.51], [8.64, 3.361, 10.447], [0.608, 2.029, 8.155], [0.932, 1.259, 5.645], [1.056, 0.64, 10.372], [3.703, 7.352, 8.188], [4.105, 4.868, 11.306], [5.804, 9.42, 7.45], [5.209, 2.583, 10.763], [9.011, 4.91, 12.912], [8.168, 1.87, 7.0], [10.495, 1.504, 9.54], [9.794, 10.191, 6.877], [8.257, 0.798, 13.569], [6.288, 0.308, 11.958], [2.53, 6.62, 12.46], [0.265, 6.257, 5.757], [1.03, 7.616, 7.829], [5.348, 8.243, 6.382], [2.071, 10.156, 7.299], [5.714, 8.797, 8.954], [7.937, 3.423, 7.374], [10.14, 2.78, 10.466], [8.584, 0.428, 7.624], [2.633, 1.12, 10.626], [4.043, 3.618, 10.274], [0.968, 6.472, 11.92], [6.418, 3.913, 7.197], [10.377, 4.962, 6.663], [2.784, 7.264, 5.772], [4.316, 7.451, 10.717], [10.486, 7.797, 12.0], [8.532, 4.672, 11.369], [8.856, 3.506, 13.721], [0.256, 6.779, 8.994], [6.308, 1.952, 11.738], [8.769, 9.662, 11.551], [2.973, 2.084, 7.076], [7.75, 7.322, 11.338], [0.846, 8.879, 5.43], [0.091, 5.376, 12.78], [8.918, 4.305, 6.419], [7.773, 2.314, 14.1], [3.576, 0.413, 26.186], [10.196, 7.411, 24.723], [6.062, 2.161, 24.423], [3.6, 2.152, 22.124], [6.06, 5.66, 24.43], [1.126, 5.773, 21.038], [9.424, 0.297, 16.766], [7.896, 3.886, 21.061], [8.687, 5.145, 16.899], [3.032, 3.508, 14.984], [0.811, 9.159, 24.43], [4.651, 7.569, 22.581], [0.808, 5.662, 24.436], [8.937, 9.076, 22.144], [3.788, 6.175, 20.424], [2.283, 2.162, 25.815], [3.602, 0.869, 18.972], [8.825, 3.91, 26.191], [8.785, 2.166, 24.227], [1.928, 8.292, 21.317], [9.772, 0.409, 22.511], [3.538, 2.168, 24.231], [4.802, 0.399, 22.631], [10.196, 3.911, 24.72], [5.167, 5.722, 21.937], [4.215, 9.706, 17.489], [1.18, 3.679, 20.681], [6.388, 3.046, 19.754], [6.061, 9.16, 24.428], [9.399, 6.765, 20.296], [9.353, 7.986, 16.604], [3.537, 9.159, 24.234], [3.574, 3.91, 26.189], [8.783, 5.66, 24.234], [2.282, 5.66, 25.82], [8.848, 2.288, 22.001], [7.18, 9.11, 21.436], [3.685, 9.283, 22.078], [2.282, 9.159, 25.818], [6.445, 10.33, 20.113], [8.825, 0.413, 26.181], [8.823, 7.411, 26.193], [7.531, 9.159, 25.816], [9.899, 7.366, 22.621], [10.199, 0.411, 24.714], [6.383, 3.91, 26.241], [3.533, 5.66, 24.233], [7.533, 2.162, 25.811], [3.573, 7.41, 26.188], [4.949, 0.411, 24.716], [6.386, 0.413, 26.241], [1.133, 3.909, 26.247], [8.798, 5.63, 21.969], [7.531, 5.659, 25.818], [4.774, 2.084, 20.449], [7.469, 0.868, 17.212], [1.136, 0.412, 26.241], [1.133, 7.413, 26.25], [6.383, 7.411, 26.243], [3.026, 1.787, 17.213], [9.987, 3.946, 22.496], [10.185, 4.421, 19.094], [4.945, 3.91, 24.716], [8.785, 9.157, 24.233], [4.916, 3.822, 22.58], [4.31, 8.539, 14.952], [0.811, 2.163, 24.428], [4.946, 7.409, 24.717], [2.206, 3.57, 22.264], [0.939, 0.352, 20.708], [7.55, 9.884, 18.592], [7.037, 6.308, 22.032], [8.048, 2.737, 18.308], [6.473, 10.126, 15.88], [4.996, 3.813, 18.222], [3.919, 6.244, 17.702], [4.459, 9.832, 20.205], [2.455, 4.355, 19.106], [2.944, 1.904, 15.441], [0.847, 10.567, 12.804], [2.278, 0.354, 22.166], [1.952, 10.311, 19.15], [10.164, 9.361, 14.377], [10.196, 9.186, 20.549], [5.861, 1.286, 18.437], [0.638, 7.354, 20.436], [4.447, 9.87, 13.042], [1.16, 7.387, 18.87], [4.032, 5.144, 18.943], [7.381, 1.446, 20.866], [2.343, 2.019, 20.229], [10.222, 9.333, 16.1], [7.547, 2.232, 15.671], [10.306, 2.088, 20.604], [5.214, 8.955, 16.311], [4.258, 1.043, 14.801], [-0.056, 3.072, 16.703], [1.508, 1.232, 14.834], [9.354, 3.848, 17.7], [1.308, 9.197, 16.612], [5.953, 7.595, 16.908], [5.709, 4.959, 20.068]]}, "run_times": ["melt and quench of 2 cells with the learned potential PET-MAD, 64 runs (174 atoms): 2,402 to 5,936 s each on 4 vCPUs (AMD EPYC, Intel Xeon).", "r²SCAN relaxation, 128 runs (174 atoms): 200 to 1,229 s each on 16 vCPUs (AMD EPYC, Intel Xeon).", "HSE06 single point, 3 runs (174 atoms): 1,116 to 1,695 s each on 16 vCPUs (Intel Xeon)."]}